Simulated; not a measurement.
{"formula": "Fr2RbBiBr6", "space_group": "P2_1/c", "property": "Bader charges", "method": {"name": "r²SCAN+rVV10, with Bader's analysis of the density", "program": "our DFT code", "known_error": "In our tests on over 100 crystals, our DFT code's and VASP's mean charges of an element differed by 0.01 e in the median, and by about 0.3 e at most, in perchlorates, where our DFT code's match a calculation with all the electrons."}, "notes": ["A Bader charge is not an oxidation state: in a salt it's usually smaller, and in an alloy it also counts how the atoms share the space.", "Our own script averages the atoms' charges, and gives any maximum of the density on a bond between two like atoms of a non-metal or metalloid to those atoms.", "The values leave out spin–orbit coupling.", "The remaining notes are on the crystal's structure and ground state.", "Nearly all the compounds of Fr from which the hull is built are copies of like elements' compounds, so a missing competing phase is likelier than usual.", "Without spin–orbit coupling, the gap in r²SCAN+rVV10 of a compound of Pb, Bi or Po can be far wider than the real one, as it is in PbTe and Bi₂Te₃.", "With spin–orbit coupling a gap in r²SCAN+rVV10 is usually too narrow, so it needn't be nearer the real one than the gap without."], "structure": {"cell": {"a": 7.926, "b": 8.793, "c": 14.456, "beta": 123.52}, "sites": [["Fr", "4e", 0.2858, 0.0785, 0.7533], ["Rb", "2a", 0, 0, 0], ["Bi", "2d", 0.5, 0, 0.5], ["Br", "4e", 0.1964, 0.0113, 0.2675], ["Br", "4e", 0.2302, 0.6685, 0.0346], ["Br", "4e", 0.3711, 0.2156, 0.0375]], "relaxed_in": "r²SCAN+rVV10", "starting_structure": "a guess, made by putting other elements into another crystal's structure, with its cell estimated from like compounds, by learned potentials and a fit to DFT's volumes"}, "values": {"mean_charges_e": {"Fr": 0.87, "Rb": 0.84, "Bi": 1.55, "Br": -0.69}, "mean_basin_volumes_Å3": {"Fr": 45.7, "Rb": 27.8, "Bi": 21.7, "Br": 44.1}}, "ground_state": {"method": "r²SCAN+rVV10", "program": "our DFT code", "energy_above_hull_meV_per_atom": 25, "magnetic_order": "none"}, "notes_on_the_results": {"notes": ["The basins leave out 3% of the cell, where the density is under 0.001 electrons per bohr³."]}, "run_times": {"this_property": ["Our DFT code, r²SCAN+rVV10 single point with Bader charges (20 atoms, 60 k-points): 23 s on 16 vCPUs (Intel Xeon)."]}}